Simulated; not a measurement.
{"series": "F in place of O, in a stack of amorphous Al₂O₃ between Ru(0001) electrodes, by its depth", "what_changes": "its depth", "about": "These values are gathered from the members' own records, and the series may have further members that aren't given here. A pair of members is compared in the methods that have both. The methods disagree on it if two put it in opposite orders, each by more than any stated margin, and it's otherwise too close to tell if one is within that margin. Signs are counted likewise. A percentage is null where the mean size is within the margin. Agreement between methods doesn't show that they're right.", "quantities": [{"quantity": "the formation energy at the electrode's Fermi level, with atoms from their elements, in eV"}, {"quantity": "the shift of the electron barrier at the nearer interface, in eV", "methods_and_checks": ["Plane-wave PAW DFT, with waves that fade out about a cutoff of 510 eV and end at 561, a shifted 2×2×1 k-mesh and 0.2 eV of Gaussian smearing, extrapolated to none. The meta-GGA r²SCAN relaxed all the atoms, and so did the screened hybrid HSE06 for a defect that was put over 3.5 Å into the oxide. The other values, with the meta-GGA LAK's and the GGA PBEsol's, are single points on r²SCAN's structures. Each functional's last run had a search for lower electronic states, and a free spin unless a note says otherwise. A hybrid gives the oxide the widest gap of these, and is the least suited to the metal. Against 10 measured barriers for electrons, in stacks with stoichiometric interfaces, HSE06 was 1.34 eV off on average (42% of their size), mostly too low. That failed our check, as it did no better between like cases than predicting no change. Against 8 measured barriers for electrons, in stacks with oxidised interfaces, HSE06 was 0.80 eV off on average (25% of their size), mostly too low. That failed our check, as it did no better between like cases than predicting no change. A defect's shift of the barrier had the measured sign in 9 of 9 cases in HSE06, as a median over sites, though 7 of those medians were under 0.1 eV. No formation energy or size of a shift was checked. The members also differ in their sites' own bonding. The cell is neutral, so any charge on the defect comes from the electrodes, whose Fermi level sets it. Every value is for this cell's 10.5 × 10¹³ defects per cm², with no correction to a lone defect. Inside the oxide that density favours smaller charges, lowers a positive defect's levels and raises a negative one's. No value has vibrations or temperature. "], "members": [{"member": "2.4 Å from the electrode's outer plane at interface 1, where O103 had two Al and one Ru", "note": "The barrier's shift is this form's, and not the defect's in general. In r²SCAN another form is as low, within 0.01 eV, and at this cell's density shifts it by −0.26 eV instead of −0.03. With a free spin HSE06 makes a false magnet of this electrode (0.30 μB on its average atom), so its values here have no spin.", "HSE06": -0.04, "LAK": -0.04, "r²SCAN": -0.03, "PBEsol": -0.01}, {"member": "4.3 Å from the electrode's outer plane at interface 1, in the amorphous Al₂O₃, where O93 had three Al", "note": "The barrier's shift is this form's, and not the defect's in general. In r²SCAN another form is 0.06 eV higher, and at this cell's density shifts it by −0.88 eV instead of −1.08. In HSE06 charge +1 is only 0.05 eV higher. In LAK charge +1 is only 0.08 eV higher. In r²SCAN charge +1 is only 0.04 eV higher. With a free spin HSE06 makes a false magnet of this electrode (0.30 μB on its average atom), so its values here have no spin.", "HSE06": -1.07, "LAK": -1.09, "r²SCAN": -1.08}], "agreement": {"margin": 0.02, "all methods": {"on_each_member's_sign": {"agree": 1, "disagree": 0, "too_close_to_tell": 1}, "on_each_pair's_order": {"agree": 1, "disagree": 0}}, "LAK against HSE06": {"on_each_member's_sign": {"agree": 2, "disagree": 0}, "on_each_pair's_order": {"agree": 1, "disagree": 0}, "mean_difference": -0.01, "mean_absolute_difference_as_percent_of_the_mean_size": 1.8, "mean_absolute_difference_in_changes_between_members_as_percent_of_their_mean_size": 1.9}, "r²SCAN against HSE06": {"on_each_member's_sign": {"agree": 2, "disagree": 0}, "on_each_pair's_order": {"agree": 1, "disagree": 0}, "mean_difference": 0.0, "mean_absolute_difference_as_percent_of_the_mean_size": 1.8, "mean_absolute_difference_in_changes_between_members_as_percent_of_their_mean_size": 1.9}}}]}